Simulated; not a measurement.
{"step": "SiI3* → SiI2* + I*", "face": "tetragonal MoSi₂(110)", "about": "Part of a network of reactions for the thermal atomic layer deposition of MoSi2 on itself. The slab was cut from the crystal at rev-vdW-DF2's lattice (a = 3.215, c = 7.867 Å), and is 6.8 Å thick, with its lowest 50% of atoms held and Mo and Si outermost. In rev-vdW-DF2 its surface energy is 8% above that of the lowest face that was tried, (112), at chemical potentials midway between those of the film's equilibria with its two neighbouring solids. In rev-vdW-DF2's tests of this slab with Cl, CO and an adatom, a finer k-mesh than the energies' moved an energy of adsorption by up to 0.005 eV (0.2%), a wider cell (where the site was the same) by 0.007 eV (0.3%), and more held layers by 0.04 eV (2.1%), where the percentages are of those energies' mean size. The film is taken to be this form of the crystal, though it may grow in another, or be amorphous.", "method": "Plane-wave PAW DFT in our DFT code. rev-vdW-DF2 made the structures and vibrations, from starts that learned potentials proposed, and r²SCAN+rVV10, optB88-vdW and RPBE are single points on those structures. optB88-vdW is close kin to rev-vdW-DF2, so their agreement shows little, and RPBE has no dispersion, so it binds large fragments too weakly. A star marks what is adsorbed. Each fragment is alone in its cell on a clean face, where a film that grows is crowded and rough. Energies are electronic, with no zero-point energy unless they say so. The slab is Mo28Si56, with its lowest 42 atoms held, in a cell of 1.25 nm² by 25 Å, with a dipole correction. Its k-mesh is 2×2 shifted for structures and 3×3 for energies, which are extrapolated from a Gaussian smearing of 0.2 eV. Each energy had a search for lower electronic states. rev-vdW-DF2's also tested for a magnet, and the other methods have spin only where it found one. Wavenumbers are with the slab held still, so by the reduced mass the stretch of a bond to one of its atoms is too low, by up to about half where that atom is much the lighter. Reactants and products are each at their lowest found, and apart, from runs that aren't among those timed here. Atoms count as bonded within 1.22 times the sum of their covalent radii plus 0.1 Å, and hollows of different stacking aren't told apart.", "search": "The learned potential PET-MAD began 18 scans and 40 guesses with the bonds half made, and refined the lowest, which it also tried at 24 other places. Another learned potential climbed from 32 copies of the lowest tops. DFT tried 3 of the lowest paths, and a lower one may exist. Moves between sites and conformers are taken to be faster than the step. One calculator jumped between all these structures, which is the likely cause of any warning on its trajectory's energy.", "known_errors": ["Against 15 barriers of small molecules on Ru, Rh, Ir and NiAl, derived from measurements (three are those of functionals that match molecular beams, one of them RPBE), the mean absolute error was 0.41 eV (46% of the mean size) in rev-vdW-DF2, 0.50 (55%) in r²SCAN+rVV10, 0.35 (39%) in optB88-vdW and 0.16 (18%) in RPBE. On average rev-vdW-DF2 put the 7 from the gas 0.56 eV (77%) too low, the 5 splittings on the surface 0.29 eV (31%) too low and the 3 recombinations 0.28 eV (22%) too high. In rev-vdW-DF2, 29 differences between them of over 0.2 eV (0.87 on average) were 58% off, and 86% had the right sign. So rev-vdW-DF2 missed our pass mark (0.2 eV and 25%, with differences under 50% off and 85% right in sign). RPBE met it. Trends between faces are barely tested. No measured case had a halogen, a precursor or a large ligand, or was on Mo or a silicide.", "A random 162 steps were searched again on PET-MAD alone, about three times as hard and from another seed. In rev-vdW-DF2 its top was over 0.1 eV lower (about 14% of a typical barrier) in 24, and that much higher in 11. Only 10 of the lower ones were converged saddles that lead to the products, and those were at most 0.5 eV lower.", "As a test of the program alone, VASP made r²SCAN+rVV10 single points on the same structures for 1099 steps of smaller fragments without spin. Its barriers differed from our DFT code's by a mean 0.004 eV (0.6% of their mean size), and by at most 0.03."], "outcome": "The top is a saddle that was converged on DFT's forces, with a negative curvature along its mode. DFT relaxations from its two sides gave the structures before and after it. Those could stop at 0.05 eV/Å, so either may be a shelf and no true minimum.", "top_above_the_reactants_eV": {"rev-vdW-DF2": 0.27, "r²SCAN+rVV10": 0.41, "optB88-vdW": 0.26, "RPBE": 0.49, "range": "0.23 eV, 64% of their mean size (0.15 eV without RPBE)"}, "reaction_energy_eV": {"rev-vdW-DF2": -0.27, "r²SCAN+rVV10": -0.19, "optB88-vdW": -0.27, "RPBE": -0.07, "range": "0.20 eV, 100% of their mean size (0.08 eV without RPBE)", "signs": "agree"}, "rates": {"about": "By transition-state theory, at kT/h over the highest in free energy of the top and the two sides, with no tunnelling, diffusion or count of equivalent paths. Where two fragments meet, a constant is per site, and is to be multiplied by both coverages. The adsorbate's atoms vibrate harmonically on a rigid slab, with imaginary modes and those under 50 cm⁻¹ raised to that, which understates the entropy of what is loosely bound.", "°C": [200, 300, 400], "forward": {"rev-vdW-DF2_zero_point_change_to_the_top_eV": -0.02, "rev-vdW-DF2_prefactor_over_the_top_at_300_°C_per_s": "6.1e+12", "log10_rate_constant_per_s": {"rev-vdW-DF2": [10.0, 10.5, 10.9], "r²SCAN+rVV10": [8.5, 9.3, 9.8], "optB88-vdW": [10.1, 10.6, 11.0], "RPBE": [7.7, 8.6, 9.3], "range": [2.4, 2.0, 1.7], "range_without_RPBE": [1.6, 1.3, 1.2]}}, "backward": {"rev-vdW-DF2_zero_point_change_to_the_top_eV": -0.01, "rev-vdW-DF2_prefactor_over_the_top_at_300_°C_per_s": "3.2e+12", "log10_rate_constant_per_s": {"rev-vdW-DF2": [6.8, 7.8, 8.5], "r²SCAN+rVV10": [6.2, 7.3, 8.1], "optB88-vdW": [6.9, 7.9, 8.6], "RPBE": [6.6, 7.6, 8.4], "range": [0.7, 0.6, 0.5], "range_without_RPBE": [0.7, 0.6, 0.5]}}}, "in_rev-vdW-DF2": {"apart": {"SiI3*": "I to 1 Mo (×2); Si to 1 Mo and 1 Si", "I*": "I to 1 Mo", "SiI2*": "I to 1 Mo (×2); Si to 1 Mo and 1 Si"}, "along_the_path": {"before": {"eV_against_the_top_on_the_structures_mesh": -0.04, "parting_Si2–I4_Å": 2.8, "bonded": "I to 1 Mo (×3); Si to 1 Si"}, "top": {"eV_against_the_top_on_the_structures_mesh": 0.0, "parting_Si2–I4_Å": 2.93, "bonded": "I to 1 Mo (×3); Si to 1 Si"}, "after": {"eV_against_the_top_on_the_structures_mesh": -0.63, "parting_Si2–I4_Å": 3.79, "bonded": "I to 1 Mo (×3); Si to 2 Mo and 2 Si"}}, "at_the_top": {"bonds_to_the_slab_Å": {"I1–Mo(s)": [2.87], "Si2–Si(s)": [2.36], "I3–Mo(s)": [2.89], "I4–Mo(s)": [2.86]}, "own_bonds_Å": {"I1–Si2": 2.72, "Si2–I3": 2.72, "Si2–I4": 2.93}, "bader_charge_e": -0.58, "bader_charges_e": {"I1": -0.34, "Si2": 0.47, "I3": -0.34, "I4": -0.37}, "work_function_eV": {"clean": 4.45, "with_it": 4.65}, "d_band_centre_of_the_bonded_atoms_when_clean_eV": -0.11, "largest_move_of_a_slab_atom_Å": 0.08, "wavenumbers_cm-1": "71i 26 28 29 41 52 78 89 103 115 219 275", "structure_Å": "I1 0.00 0.00 2.82; Si2 -0.54 2.61 2.25; I3 0.93 4.82 2.84; I4 -3.37 3.13 2.81; Mo(s) -0.16 0.14 -0.04; Si(s) -1.03 2.66 -0.05; Mo(s) 0.72 4.68 -0.04; Mo(s) -3.59 3.16 -0.04"}}, "run_times": ["a search for a fragment's poses with the learned potential PET-MAD (88 atoms): 476 s on 16 vCPUs (Intel Xeon).", "a search for a step's saddles with the learned potential PET-MAD (88 atoms): 530 s on 16 vCPUs (AMD EPYC).", "rev-vdW-DF2 search for a saddle and its ends in our DFT code, with the learned potential PET-MAD choosing the steps, 2 runs (88 atoms): 329 to 595 s each on 16 vCPUs (AMD EPYC).", "rev-vdW-DF2 relaxation of a slab in our DFT code (84 atoms): 23 s on 16 vCPUs (AMD EPYC).", "rev-vdW-DF2 single point on a slab in our DFT code, with a search for lower electronic states, 3 runs (84 to 88 atoms): 23 to 1,052 s each on 16 vCPUs (AMD EPYC, Intel Xeon).", "r²SCAN+rVV10 single point on a slab in our DFT code, with a search for lower electronic states, 2 runs (84 to 88 atoms): 89 to 405 s each on 16 vCPUs (AMD EPYC, Intel Xeon).", "optB88-vdW single point on a slab in our DFT code, with a search for lower electronic states, 2 runs (84 to 88 atoms): 34 to 48 s each on 16 vCPUs (AMD EPYC).", "RPBE single point on a slab in our DFT code, with a search for lower electronic states, 2 runs (84 to 88 atoms): 37 to 64 s each on 16 vCPUs (AMD EPYC, Intel Xeon).", "searches for saddles and their ends with a learned potential, and not DFT (88 atoms): 20 s on one shared H100.", "rev-vdW-DF2 force constants of an adsorbate by finite differences in our DFT code (88 atoms): 247 s on 16 vCPUs (AMD EPYC)."]}